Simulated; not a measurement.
{"formula": "YbAu4", "space_group": "I4/m", "property": "magnetic moments under pressure", "method": {"name": "r²SCAN, from cells of slightly less and more volume with the shape and atoms relaxed, at 0 K", "program": "dft", "known_error": "In our tests of r²SCAN on three strongly magnetic metals, the net moment's fall with pressure was within 12% of the measured one in two of them, but three times too small in YFe₂, and in 29 crystals whose d ln m/d ln V was 1 or more, another meta-GGA found no magnetic order in half, and typically differed by a factor of two in the rest."}, "notes": ["The values leave out spin–orbit coupling.", "The remaining notes are on the crystal's structure and ground state.", "r²SCAN binds trivalent Yb too weakly, by about 0.6 eV for each Yb atom beyond its usual error, and divalent YbCl₂ by 0.4, in our tests against measurement. It also puts Yb's filled 4f levels too high, which narrows the gap of a compound of divalent Yb or closes it."], "caution": "Some of these results are doubtful; see the notes after them.", "values": {"log_moment_slope_with_log_volume": -1.47, "hydrostatic_bulk_modulus_GPa": 109}, "structure": {"cell": {"a": 6.684, "c": 4.267}, "sites": [["Yb", "2a", 0, 0, 0], ["Au", "8h", 0.1981, 0.4064, 0]], "relaxed_in": "r²SCAN", "starting_structure": "a measured one from the Crystallography Open Database"}, "ground_state": {"method": "r²SCAN", "program": "dft", "energy_above_hull_meV_per_atom": 1, "magnetic_order": "antiferromagnetic"}, "notes_on_the_results": {"notes": ["With 2% less and more volume (steps of 0.02 in ln V), and the shape and atoms relaxed, in the same magnetic order, the pressure changes by +2.40 and −1.96 GPa, which is a bulk modulus of 109 GPa. Each 1% of volume changes a by 0.21% and c by 0.58%.", "The integral of the spin density's size, which is 0.08 μB per atom, changes by +3.10% when squeezed and by −2.77% when stretched, so d ln m/d ln V is −1.47.", "Its elastic constants didn't settle whether the structure is mechanically stable, and these results are for it with its symmetry kept.", "The remaining notes are on the crystal's structure and ground state.", "Its volume ends 5% larger than in the measured structure from which it began, which is beyond the usual error.", "DFT often gives a metal weak moments that the real one lacks, so this one's may not be real.", "Spin–orbit coupling takes the ground state's density of states at the Fermi level from 0.95 to 1.65 per eV per atom. So large a change may come from a sharp peak, and is then unreliable.", "Spin–orbit coupling takes the ground state's largest spin moment from 0.34 to 0.21 μB."]}, "run_times": {"this_property": ["r²SCAN relaxation in a fixed cell, with its SCF unconverged, 11 runs (10 atoms, 576 k-points, spin-polarised): 4.1 to 5.7 min each on 16 vCPUs (AMD EPYC), summing to 53 min.", "r²SCAN relaxation in a fixed cell, 11 runs (10 atoms, 576 k-points, spin-polarised): from 27 min (3 steps) to 89 min (4 steps) on 32 vCPUs (AMD EPYC), summing to 11 h.", "Together these used 374 vCPU-hours."]}}